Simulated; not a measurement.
{"formula": "Nb2NiRuSn2", "space_group": "I-42d", "property": "point defect", "of": {"defect": "Ge on Sn's site"}, "method": {"name": "DD-RSH-CAM supercell at one k-point, with the atoms held where r²SCAN left them after a search in PBEsol, and corrected for its size", "program": "VASP 6.6.1, with our DFT code for the band gap and the permittivities, and pydefect 0.10.1 for the correction"}, "notes": ["Charges from +2 to −2 were calculated, in a supercell of 60 atoms whose images lie 11.4 Å apart. There, at one mean-value k-point, away from Γ, VASP relaxed 15 defect structures with PBEsol, and then, with r²SCAN, the best at each charge that the defect held. A relaxation stops, often at its first step in the second functional, once it is predicted to gain under 4 meV more in the first or 8 meV in the second, and that gain is counted. One that runs out of steps may have up to 50 meV left. The size correction (after Kumagai and Oba) uses a static permittivity of 35 to 36 by axis.", "An electron that might trap itself beside it wasn't sought. Only the nearest neighbours are listed, so longer bonds may be left out.", "The remaining notes are on the crystal's structure and ground state.", "In an intermetallic compound, boride, carbide or silicide of a transition metal, the gap in r²SCAN can be too wide as well as too narrow."], "structure": {"cell": {"a": 6.085, "c": 12.134}, "sites": [["Nb", "8d", 0.2532, 0.25, 0.125], ["Ni", "4a", 0, 0, 0], ["Ru", "4b", 0, 0, 0.5], ["Sn", "8d", 0.7626, 0.25, 0.125]], "relaxed_in": "r²SCAN", "starting_structure": "a calculated one from the Open Quantum Materials Database"}, "values": {"host_band_gap_eV": 0.29, "stable_charges": [0], "transition_levels": []}, "ground_state": {"method": "r²SCAN", "program": "our DFT code", "energy_above_hull_meV_per_atom": 0, "magnetic_order": "none"}, "notes_on_the_results": {"notes": ["VASP then ran DD-RSH-CAM on one of the defect's structures and on the perfect cell, with the atoms held. Those are the states that were stable in r²SCAN or might become so, and the hybrid hasn't tested any other charge. The valence-band top is the perfect cell's highest level, moved by r²SCAN's step from its k-point to the true top, and the gap of 0.3 eV is DD-RSH-CAM's by our DFT code. These values leave out spin–orbit coupling, which hardly changes the ground state's gap. DD-RSH-CAM's share of exact exchange falls from 100% at short range to 4% at long range, which is the inverse of the crystal's electronic permittivity, and is half way between at 0.3 Å. Where a band edge is made of d levels whose shell isn't full, DD-RSH-CAM's gap can be far too wide: by 1 to 3 eV in the monoxides from MnO to NiO (Liu et al., 2020, J. Phys.: Condens. Matter 32, 015502). In our tests it is 0.7 eV too wide in TiO₂, whose shell is empty, and in LiCoO₂, whose cobalt has no moment, it is 6.5 eV where HSE06 gives 4.2.", "The defect is neutral at every Fermi level, with no level found in the gap. No positive state was found to be stable in the gap. No negative state was found to be stable in the gap.", "Counting from the valence-band top, the study from r²SCAN's energies, in HSE06's gap of 0.6 eV, has no level in the gap.", "At a charge of 0, it has 2 Ni at 2.53 Å, 2 Ru at 2.59 Å and 6 Nb at 2.94 to 3.05 Å, where Sn had 2 Ni at 2.59 Å, 2 Ru at 2.68 Å and 6 Nb at 2.99 to 3.10 Å."], "on_the_method": {"known_error": "This sort of defect wasn't checked systematically, but donors' levels deeper than 0.1 eV were 0.4 eV from measured ones on average, and anion vacancies' 0.2 eV."}}, "run_times": {"this_property": ["Our DFT code, r²SCAN DFPT permittivity and Born charges with their ground state (12 atoms, 200 k-points, further k-points of its own for the field's response): 36 s on 16 vCPUs (AMD EPYC).", "Our DFT code, RPA@r²SCAN dielectric matrix at one q-point with its ground state (12 atoms, 4 k-points, 937 empty bands, 150 eV screening cutoff): 28 s on 16 vCPUs (Intel Xeon).", "Our DFT code, DD-RSH-CAM single point (12 atoms, 75 k-points): 63 s on 16 vCPUs (AMD EPYC).", "Our DFT code, DD-RSH-CAM's screened stand-in single point with band energies (12 atoms, 75 k-points, bands at 5 k-points): 2.9 min on 16 vCPUs (Intel Xeon).", "Our DFT code, r²SCAN single point (12 atoms, 75 k-points): 10 s on 4 vCPUs (AMD EPYC).", "Our DFT code, HSE06 single point with band energies (12 atoms, 75 k-points, bands at 5 k-points): 2.4 min on 16 vCPUs (AMD EPYC).", "Our DFT code, r²SCAN single point with band energies (12 atoms, 75 k-points, bands at 4 k-points): 8 s on 4 vCPUs (AMD EPYC).", "Our DFT code, r²SCAN DFPT Γ-point phonons, permittivity and Born charges with their ground state (12 atoms, 200 k-points, further k-points of its own for the field's response): 2.6 min on 16 vCPUs (AMD EPYC).", "pydefect, finite-size charge corrections, 12 runs: 2 s each on 4 vCPUs (AMD EPYC), summing to 24 s.", "Its runs, timed or not, include those on the perfect crystal, and the semilocal search for the defect's structures."]}}